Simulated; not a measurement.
{"formula": "Ca2MgAu3Al4", "space_group": "P-4m2", "property": "electric field gradients and quadrupole couplings", "method": {"name": "r²SCAN", "program": "dft", "known_error": "These runs use's own PAW data, which differ from the ground state's."}, "notes": ["The gradients are for atoms at rest. Vzz is the tensor's principal value of largest size. A coupling is the size of eQVzz/h, for the isotope's tabulated quadrupole moment Q (Stone, IAEA, INDC(NDS)-0833, 2021). A site's number counts its element's sites in the structure's order.", "Spin–orbit coupling is left out, which can move the gradients at and beside Au. In our tests it moved some heavy elements' by next to nothing, and Bi's in Bi₂Se₃ by over half.", "At Ca, Mg, Al1, Al2 and Al3, a coarser mesh of k-points may change the gradient by up to a quarter, or by 0.04 × 10²¹ V/m² where it is small."], "caution": "Some of these results are doubtful; see the notes after them.", "values": {"sites": {"Ca": {"Vzz_1e21_V_per_m2": 1.67, "asymmetry": 0.28, "isotope": "43Ca", "quadrupole_coupling_size_MHz": 1.65, "highest_NQR_line_MHz": 0.35}, "Mg": {"Vzz_1e21_V_per_m2": -0.68, "asymmetry": 0.0, "isotope": "25Mg", "quadrupole_coupling_size_MHz": 3.27, "highest_NQR_line_MHz": 0.981}, "Au1": {"Vzz_1e21_V_per_m2": -8.26, "asymmetry": 0.0, "Vzz_axis": "along c", "isotope": "197Au", "quadrupole_coupling_size_MHz": 109, "highest_NQR_line_MHz": 54.6}, "Au2": {"Vzz_1e21_V_per_m2": -3.52, "asymmetry": 0.02, "Vzz_axis": "along c (towards a neighbouring Al)", "isotope": "197Au", "quadrupole_coupling_size_MHz": 46.6, "highest_NQR_line_MHz": 23.3}, "Al1": {"Vzz_1e21_V_per_m2": -0.1, "asymmetry": 0.0, "isotope": "27Al", "quadrupole_coupling_size_MHz": 0.353, "highest_NQR_line_MHz": 0.106}, "Al2": {"Vzz_1e21_V_per_m2": -0.12, "asymmetry": 0.0, "isotope": "27Al", "quadrupole_coupling_size_MHz": 0.413, "highest_NQR_line_MHz": 0.124}, "Al3": {"Vzz_1e21_V_per_m2": -1.17, "asymmetry": 0.21, "isotope": "27Al", "quadrupole_coupling_size_MHz": 4.14, "highest_NQR_line_MHz": 1.23}}}, "structure": {"cell": {"a": 4.266, "c": 11.273}, "sites": [["Ca", "2g", 0, 0.5, 0.2578], ["Mg", "1a", 0, 0, 0], ["Au", "1b", 0.5, 0.5, 0], ["Au", "2g", 0, 0.5, 0.6301], ["Al", "1c", 0.5, 0.5, 0.5], ["Al", "1d", 0, 0, 0.5], ["Al", "2g", 0, 0.5, 0.8524]], "relaxed_in": "r²SCAN", "starting_structure": "a calculated one from the Alexandria database"}, "ground_state": {"method": "r²SCAN", "program": "dft", "energy_above_hull_meV_per_atom": 62, "magnetic_order": "none"}, "notes_on_the_results": {"notes": ["At Au2, a coarser mesh of k-points changes the gradient by 6%.", "By Löwdin's projections in the DFT code, Au1's d orbitals hold 9.64 electrons, and dxy + dx²−y² − (dxz + dyz)/2 − dz² is +0.03, with z along the axis of Vzz; Au2's d orbitals hold 9.56 electrons, and dxy + dx²−y² − (dxz + dyz)/2 − dz² is +0.01, with z along the axis of Vzz. These counts move charge from anions to cations, so they compare only between sites with like neighbours, and to about 0.03 electron. A positive imbalance makes Vzz more positive, but uneven p orbitals, which aren't counted, often outweigh it.", "The gradient at Au1 and Au2 is less sure than the known error says. Those of linear gold(I) were 11 to 38% too small, and those of square-planar gold(III) up to 1.9 mm/s off, most of all where the measured one is near zero."]}, "run_times": {"this_property": ["r²SCAN single point with electric field gradients (10 atoms, 1,960 k-points): 2.4 min on 4 vCPUs (Intel Xeon).", "r²SCAN single point with electric field gradients on a coarser k-mesh as a check (10 atoms, 968 k-points): 33 s on 4 vCPUs (AMD EPYC).", "r²SCAN single point (10 atoms, 384 k-points): 26 s on 4 vCPUs (AMD EPYC).", "Together these used 13 vCPU-minutes."]}}